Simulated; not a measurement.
{"formula": "PbMnIn2I6", "space_group": "R3", "property": "orbital make-up of the electronic states", "method": {"name": "r²SCAN+U+rVV10 (U = 1.7 eV on Mn), with Löwdin's projections of the states", "program": "our DFT code", "known_error": "In our tests on eleven compounds of Cr to Ni, VASP's U, which acts on other orbitals than our DFT code's, gave the d states 1 to 9 points more of the valence edge, in one made the lowest empty state another band's, and moved the d states' centre up by up to 0.4 eV and the anion's p down by up to 0.6 in the five where those were compared, while another choice of orbitals often changes a share by 10 to 60% of itself."}, "notes": ["Our DFT code projects the states on free atoms' orbitals, made orthogonal by Löwdin's method, and our own script averages over energy, so counts and shares are approximate.", "A shell's centre is the mean energy of the middle 80% of its filled states, over all its element's atoms, and its marks are the means around their 10% and 90% points. Its count includes its share of the bonds, so a formally empty shell has one too.", "Energies are from the valence-band top, and states are counted down to −12 eV, or −17 for Pb 6s, Pb 6p, In 5s, In 5p and I 5p. A shell may have gaps between its marks, so its centre is a mean and needn't be a level. Weight in a distant band can pull a mark far out, and the centre too.", "The U lowers the filled states of the shell that it acts on and raises the empty ones, so these figures depend on its size.", "The shares of the highest filled and the lowest empty state are means over any states that are degenerate with them. Those within 0.3 eV can differ, since a flatter band nearby can outweigh that state.", "The rest of the states lies in shells that aren't named, such as most elements' outer s, or in no orbital, as between the atoms. Most metals' empty p shells aren't projected on, so their neighbours' counts and shares take in part of that weight.", "These states are calculated without spin–orbit coupling, which would split I 5p, In 5p and Pb 6p.", "The remaining notes are on the crystal's structure and ground state.", "In our tests on five chlorides and bromides, the gap in r²SCAN with a U was up to 1.5 eV too narrow.", "With spin–orbit coupling a gap in r²SCAN+U+rVV10 is usually too narrow, so it needn't be nearer the real one than the gap without.", "r²SCAN+U+rVV10 can choose the wrong magnetic order, or give one to a crystal that really has none."], "caution": "The crystal's structure or ground state is in some doubt; see the notes after the results.", "structure": {"cell": {"a": 8.304, "c": 20.402}, "sites": [["Pb", "3a", 0, 0, 0], ["Mn", "3a", 0, 0, 0.4983], ["In", "3a", 0, 0, 0.2869], ["In", "3a", 0, 0, 0.7919], ["I", "9b", 0.0129, 0.4108, 0.2407], ["I", "9b", 0.0803, 0.719, 0.0789]], "relaxed_in": "r²SCAN+U+rVV10 (U = 1.7 eV on Mn)", "starting_structure": "a calculated one from the Alexandria database"}, "values": {"filled_shells": {"Pb 6s": {"electrons_per_atom": 2.0, "centre_eV": -7.34, "lower_mark_eV": -9.2, "upper_mark_eV": -1.6}, "Pb 6p": {"electrons_per_atom": 1.6, "centre_eV": null, "lower_mark_eV": null, "upper_mark_eV": -1.4}, "Mn 3d": {"electrons_per_atom": 5.3, "centre_eV": -4.23, "lower_mark_eV": -4.6, "upper_mark_eV": -2.2}, "In 5s": {"electrons_per_atom": 2.0, "centre_eV": -2.49, "lower_mark_eV": -4.3, "upper_mark_eV": -0.1}, "In 5p": {"electrons_per_atom": 0.9, "centre_eV": null, "lower_mark_eV": null, "upper_mark_eV": -1.2}, "I 5p": {"electrons_per_atom": 5.4, "centre_eV": -1.91, "lower_mark_eV": -3.8, "upper_mark_eV": -0.6}}, "shares_within_0.3_eV_of_the_valence_band_top_percent": {"I 5p": 62, "In 5s": 33, "In 5p": 1, "Mn 3d": 1, "Pb 6p": 1, "Pb 6s": 1, "the rest": 2}, "shares_within_0.3_eV_of_the_conduction_band_bottom_percent": {"Pb 6p": 42, "I 5p": 12, "Mn 3d": 11, "In 5p": 3, "the rest": 32}, "shares_of_the_highest_filled_state_percent": {"I 5p": 63, "In 5s": 32, "Mn 3d": 1, "Pb 6s": 1, "In 5p": 1, "the rest": 2}, "shares_of_the_lowest_empty_state_percent": {"Pb 6p": 45, "I 5p": 10, "Mn 3d": 5, "In 5p": 1, "the rest": 38}}, "ground_state": {"method": "r²SCAN+U+rVV10", "program": "our DFT code", "energy_above_hull_meV_per_atom": 75, "magnetic_order": "antiferromagnetic"}, "notes_on_the_results": {"notes": ["Part of Pb 6p lies far down, among the s bands, which pull its lower mark down to −12.0 eV, and can pull its centre too, which comes out at −3.86 eV, so neither is given as a value.", "Part of In 5p lies far down, among the s bands, which pull its lower mark down to −12.3 eV, and can pull its centre too, which comes out at −3.51 eV, so neither is given as a value.", "The remaining notes are on the crystal's structure and ground state.", "The ground state's band edges weren't searched for again with spin–orbit coupling, so its gap with that may be too wide."]}, "run_times": {"this_property": ["Our DFT code, r²SCAN+U+rVV10 single point with density of states (20 atoms, 48 k-points, 256-point k-mesh for the density of states, spin-polarised): 4.0 min on 16 vCPUs (AMD EPYC)."]}}